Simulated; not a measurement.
{"formula": "YZr2Zn", "space_group": "Immm", "property": "optical response and colour of a metal", "method": {"name": "r²SCAN", "program": "dft", "known_error": "In our tests on 21 metals, its reflectance near 633 nm missed the measured one by 4 percentage points in the median, but by 19 to 28 in copper, TiN and AuAl₂, and in an earlier test by 38 in VN."}, "notes": ["The spectrum is that of independent particles, without local fields or spin–orbit coupling. The free electrons' damping isn't calculated, but taken as 0.1 eV. The transitions between bands are smeared by 0.1 eV, and their lifetimes, which would smooth peaks and dips, are left out.", "A reflectance is a flat surface's at normal incidence, and the colour is that of its mirror reflection in daylight. They and ε are means over polarisations. The film is free-standing and has that mean ε, and the sunlight is AM1.5G. The sphere is far smaller than the wavelength, and a value for a range is a mean over photon energy.", "The lowest plasmon is taken as the first energy at which ε₁ rises through zero with an ε₂ under 2, or under 5 if that zero is sharp. The strongest peak of energy loss can lie far higher. Over 8 eV ε₁ often grazes zero, so the plasmon can be many eV wide, and another zero could have counted. Its energy hasn't been tested against measurement."], "structure": {"cell": {"a": 3.392, "b": 5.021, "c": 10.812}, "sites": [["Y", "2a", 0, 0, 0], ["Zr", "4j", 0.5, 0, 0.2861], ["Zn", "2c", 0.5, 0.5, 0]], "relaxed_in": "r²SCAN", "starting_structure": "a calculated one from the Alexandria database"}, "values": {"unscreened_plasma_energy_of_free_electrons_eV": 3.59, "least_unscreened_plasma_energy_over_polarisations_eV": 2.81, "polarisation_of_plasmon_and_onset": "along a", "lowest_plasmon_eV": 14.71, "interband_onset_eV": null, "reflectance_percent": {"450 nm": 57, "550 nm": 54, "633 nm": 56, "650 nm": 56}, "permittivity_at_633_nm": {"ε1": -0.35, "ε2": 22}, "interband_ε2": {"0.5 eV": 62, "0.75 eV": 34, "1 eV": 28, "1.25 eV": 30, "1.5 eV": 30, "2 eV": 21, "3 eV": 15, "5 eV": 7.0}, "plasmonic_quality_−ε1/ε2_at_633_nm": 0.02, "colour_CIELAB": {"L*": 79, "a*": 1, "b*": -1, "C*": 2}, "sunlight_absorbed_by_an_opaque_piece_percent": 41, "daylight_through_a_10_nm_film_percent": 21, "width_of_hyperbolic_range_eV": 0.0, "absorption_of_a_small_sphere_in_water_um2_per_um3": {"400 to 700 nm": 14, "700 to 1350 nm": 4.7}, "mean_interband_ε2_from_800_to_2500_nm": 34}, "ground_state": {"method": "r²SCAN", "program": "dft", "energy_above_hull_meV_per_atom": 67, "magnetic_order": "none"}, "notes_on_the_results": {"notes": ["The free electrons' plasma energy is 3.59 eV (4.2 along a, 3.6 along b and 2.8 along c). The plasmon is given for light polarised along a, where the crystal conducts best. That polarisation's ε₁ first rises through zero at 0.79 eV, but with an ε₂ of 24 that is too damped to count as a plasmon. The lowest zero that is sharp, or has little loss, is the plasmon at 14.71 eV.", "For light polarised along a, the ε₂ of the transitions between bands is already over 1 at 0.3 eV, the lowest energy that is looked at, so no onset is given. A clear window, in which it stays under 1 just above the plasmon, is looked for only where the plasmon lies under 5 eV.", "At 633 nm, by axis, ε is −3.0 + 24i along a, 5.0 + 23i along b and −3.1 + 18i along c. Depending on the polarisation, it reflects 59% along a, 53% along b and 56% along c, a contrast of 6 points.", "The absorption of a small sphere of it in water has no strong, clear peak between 0.5 and 5 eV, but rises to 75 μm² per μm³ by 5 eV. The sphere's plasmon needs ε₁ near −3.5 and a small ε₂.", "From 1.55 eV to 2.44 eV, ε₁ is negative for one polarisation and positive for another, and that is the widest of several such stretches. But to count as hyperbolic it has to be larger in size than ε₂ in both, and no such range is 0.05 eV wide. Within that stretch it comes nearest at 1.91 eV, where ε is −2.9 + 25i along a, 4.6 + 22i along b and −4.1 + 19i along c."]}, "run_times": {"this_property": ["r²SCAN single point with independent-particle optics (4 atoms, 648 k-points, 324-point k-mesh for the optics, 66 bands, k·p interpolation between the k-points): 43 s on 4 vCPUs (AMD EPYC)."]}}